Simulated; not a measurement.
{"formula": "LaOs4Sb12", "space_group": "Im-3", "property": "sound speeds, the Debye temperature, and rough estimates of the thermal conductivity", "method": {"name": "Christoffel's equation for sound, starting from the crystal as relaxed in BLYP", "program": "dft", "run_in": "BLYP", "by_quantity": ["Debye temperature, longitudinal speed of sound, transverse speed of sound: BLYP, from the elastic constants"], "in_general": "The elastic constants, from strained cells in the ground state's own method, give the speeds and the Debye temperature. Cahill's model gives the conductivity of a glass, and Slack's formula a rough one for the crystal, with no scattering calculated and the anharmonicity guessed from Poisson's ratio. In our test on 51 measured crystals, with r²SCAN's elastic constants, Slack's was typically off by a factor of 2.6, either way. The ground state's own program gives the stresses. Our own scripts fit the elastic constants to them, and apply the published formulas."}, "values": {"longitudinal_sound_speed_of_a_polycrystal_in_km/s": 4.02, "shear_sound_speed_of_a_polycrystal_in_km/s": 2.31, "Debye_mean_of_the_sound_speeds_in_km/s": 2.56, "highest_sound_speed_in_any_direction_in_km/s": 4.26, "lowest_sound_speed_in_any_direction_in_km/s": 2.13, "acoustic_impedance_of_a_polycrystal_in_MRayl": 35.3, "Debye_temperature_from_the_elastic_constants_in_K": 256, "least_lattice_thermal_conductivity_at_300_K_by_Cahill's_model_in_W/(m_K)": 0.52, "lattice_thermal_conductivity_at_300_K_by_Slack's_formula_in_W/(m_K)": null}, "structure": {"cell": {"a": 9.626}, "sites": [["La", "2a", 0, 0, 0], ["Os", "8c", 0.25, 0.25, 0.25], ["Sb", "24g", 0, 0.1567, 0.3378]], "relaxed_in": "BLYP", "starting_structure": "a calculated one from the Materials Project"}, "notes_on_the_results": {"notes": ["Sound, from the elastic constants by the DFT code's BLYP: in a polycrystal 4.02 km/s lengthwise and 2.31 in shear, from a bulk modulus of 79.5 GPa, a shear modulus of 47.0 GPa and a density of 8.79 g/cm³. Its acoustic impedance is 35.3 MRayl.", "The three waves' speeds in km/s are 4.26, 2.13 and 2.13 along a. Over all directions they range from 2.13 to 4.26.", "Debye temperature: 256 K, from a mean speed of 2.56 km/s, which is over the single crystal's directions and weights the slowest waves most.", "Cahill's model gives 0.52 W/(m K) at 300 K for the conductivity that its lattice would have as a glass, which is roughly the least that it could have.", "In BLYP it is a metal, whose electrons carry and scatter heat, so Slack's estimate is left out."]}, "run_times": {"this_calculation": ["BLYP relaxation in a fixed cell for the elastic constants, 2 runs (17 atoms, 8×8×8 k-mesh, 5 steps): 2.6 to 4.1 min each on 16 vCPUs."]}}